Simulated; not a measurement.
{"formula": "SiNF", "space_group": "Pmn2_1", "property": "piezoelectric response", "method": {"name": "r²SCAN+rVV10, from the Berry phases and stresses of strained cells, the Born charges and the vibrations at Γ, at 0 K, with the response to a field in r²SCAN", "program": "dft", "known_error": "In our tests of r²SCAN on three crystals like wurtzite, d₃₃ was 2 to 20% from the measured one, and a soft crystal's coefficients, or those whose electrons' and atoms' parts largely cancel, can be much further off."}, "notes": ["The coefficients are the independent ones of one domain, in Voigt's notation, with x along a and y in the plane of a and b. e is for a held strain, and d for a free crystal. Both change sign in the inverted crystal.", "The remaining notes are on the crystal's structure and ground state.", "The gap in r²SCAN+rVV10 is typically 20 to 30% too narrow, by our tests."], "caution": "The crystal's structure or ground state is in some doubt; see the notes after the results.", "values": {"largest_longitudinal_e_C_per_m2": 0.25, "largest_longitudinal_d_pC_per_N": 1.1, "largest_shear_d_pC_per_N": 2.9, "size_of_hydrostatic_d_pC_per_N": 1.4, "largest_longitudinal_g_mV_m_per_N": 19.4, "largest_thickness_coupling_k2_percent": 0.4, "largest_shear_thickness_coupling_k2_percent": 0.3, "largest_clamped_film_e31f_C_per_m2": 0.12, "largest_harvesting_figure_GPa": 0.28, "e_C_per_m2": {"e15": 0.04, "e24": 0.03, "e31": 0.16, "e32": -0.1, "e33": 0.25}, "d_pC_per_N": {"d15": 0.3, "d24": 0.7, "d31": 0.2, "d32": -2.7, "d33": 1.1}, "elastic_constants_GPa": {"C11": 417, "C12": 17.5, "C13": 97.7, "C22": 49.7, "C23": 29.9, "C33": 286, "C44": 37.7, "C55": 131, "C66": 15.3}}, "structure": {"cell": {"a": 2.892, "b": 4.823, "c": 4.829}, "sites": [["Si", "2a", 0, 0.1114, 0], ["N", "2a", 0, 0.984, 0.3332], ["F", "2a", 0, 0.4399, 0.0243]], "relaxed_in": "r²SCAN+rVV10", "starting_structure": "a calculated one from the Alexandria database"}, "ground_state": {"method": "r²SCAN+rVV10", "program": "dft", "energy_above_hull_meV_per_atom": 13, "magnetic_order": "none"}, "notes_on_the_results": {"notes": ["The longitudinal e is largest in size along c, at +0.25 C/m². Of that, −0.44 comes from the electrons with the atoms held, and +0.69 from the atoms' shifts, to which the vibration at 958 cm⁻¹ (63% N and 31% Si, by kinetic energy) gives +0.40.", "A plate's most nearly longitudinal thickness vibration has a coupling k² of up to 0.4%, with the plate's normal along c. Along it, the static permittivity with the cell held is 6.1, and the stiffness against stretching is 286 GPa. A shear thickness vibration's k² is up to 0.3%, with the normal along (x, y, z) = (0.00, 0.77, 0.64). Its motion is along (x, y, z) = (0.00, 0.95, −0.30), with an e of 0.07 C/m² in size and a stiffness at zero field of 34.3 GPa. The static permittivity along that normal is 4.6.", "In a film that its substrate holds in the plane, the transverse coefficient e₃₁,f, which is the charge on its faces for a stretch in the plane, is up to 0.12 C/m² in size, with the film's normal along c. With that normal, e₃₁,f is −0.12 C/m² for a stretch along (x, y, z) = (0.00, 1.00, 0.00), against +0.07 for one across that. Of the −0.12, −0.02 comes from the electrons with the atoms held, and −0.10 from the atoms' shifts, to which the vibration at 912 cm⁻¹ (46% F, 42% Si and 11% N, by kinetic energy) gives −0.78. The harvesting figure e₃₁,f²/ε is up to 0.28 GPa, with the normal along c, where the film's relative permittivity is 6.2.", "In size, the largest longitudinal d is 1.1 pC/N, along c. The largest voltage coefficient g of a plate with electrodes on its faces, which is d over the free crystal's permittivity, both along its normal, is 19.4 mV m/N, along c. The largest shear coefficient of any cut is 2.9 pC/N in size, with the field along c, and the shear in the plane normal to the field. The hydrostatic coefficient, which is the polarisation that an equal pressure on all sides gives, is 1.4 pC/N in size. For a field along the polar axis, in whichever sense gives the larger result, the least of the three principal strain coefficients is −1.1 pC/N.", "The remaining notes are on the crystal's structure and ground state.", "The crystal lies 13 meV per atom above another structure of this formula, one from our own calculations in space group Pca2_1."]}, "run_times": {"this_property": ["r²SCAN+rVV10 finite-difference Γ-point phonons with their ground state (6 atoms, 128 k-points): 11 s on 16 vCPUs (AMD EPYC).", "r²SCAN DFPT permittivity and Born charges with their ground state (6 atoms, 128 k-points, further k-points of its own for the field's response): 10 s on 4 vCPUs (Intel Xeon 6975P-C).", "r²SCAN+rVV10 single point with Berry-phase polarisation, 7 runs (6 atoms, 225 k-points): 4 to 8 s each on 4 vCPUs, summing to 41 s.", "Together these used 6.3 vCPU-minutes."]}}